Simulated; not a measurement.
{"formula": "SnS", "space_group": "Pnma", "property": "sound speeds, the Debye temperature, and rough estimates of the thermal conductivity", "method": {"name": "Christoffel's equation for sound, starting from the crystal as relaxed in AM05", "program": "VASP 6.6.1", "run_in": "AM05", "by_quantity": ["Debye temperature, longitudinal speed of sound, transverse speed of sound: AM05, from the elastic constants"], "in_general": "The elastic constants, from strained cells in the ground state's own method, give the speeds and the Debye temperature. Cahill's model gives the conductivity of a glass, and Slack's formula a rough one for the crystal, with no scattering calculated and the anharmonicity guessed from Poisson's ratio. In our test on 51 measured crystals, with r²SCAN's elastic constants, Slack's was typically off by a factor of 2.6, either way. The ground state's own program gives the stresses. Our own scripts fit the elastic constants to them, and apply the published formulas.", "caveats": ["AM05 has no long-range dispersion forces, so any speed that rests on contacts between neutral layers, chains or molecules is unsure."]}, "notes": ["AM05 has no long-range dispersion forces, so any speed that rests on contacts between neutral layers, chains or molecules is unsure."], "values": {"longitudinal_sound_speed_of_a_polycrystal_in_km/s": 3.41, "shear_sound_speed_of_a_polycrystal_in_km/s": 2.05, "Debye_mean_of_the_sound_speeds_in_km/s": 2.22, "highest_sound_speed_in_any_direction_in_km/s": 4.13, "lowest_sound_speed_in_any_direction_in_km/s": 1.42, "acoustic_impedance_of_a_polycrystal_in_MRayl": 17.9, "Debye_temperature_from_the_elastic_constants_in_K": 230, "least_lattice_thermal_conductivity_at_300_K_by_Cahill's_model_in_W/(m_K)": 0.49, "lattice_thermal_conductivity_at_300_K_by_Slack's_formula_in_W/(m_K)": 3.9}, "structure": {"cell": {"a": 11.121, "b": 3.977, "c": 4.305}, "sites": [["Sn", "4c", 0.1186, 0.25, 0.1177], ["S", "4c", 0.3523, 0.25, 0.0221]], "relaxed_in": "AM05", "starting_structure": "a measured one from the Crystallography Open Database"}, "notes_on_the_results": {"notes": ["Sound, from the elastic constants by VASP's AM05: in a polycrystal 3.41 km/s lengthwise and 2.05 in shear, from a bulk modulus of 31.8 GPa, a shear modulus of 22.0 GPa and a density of 5.26 g/cm³. Its acoustic impedance is 17.9 MRayl.", "The three waves' speeds in km/s are 3.26, 2.21 and 2.13 along a; 3.96, 2.72 and 2.21 along b; 2.72, 2.60 and 2.13 along c. Over all directions they range from 1.42 to 4.13.", "Debye temperature: 230 K, from a mean speed of 2.22 km/s, which is over the single crystal's directions and weights the slowest waves most.", "Cahill's model gives 0.49 W/(m K) at 300 K for the conductivity that its lattice would have as a glass, which is roughly the least that it could have.", "Slack's formula gives 3.9 W/(m K) at 300 K, for 8 atoms in the primitive cell and a Grüneisen parameter of 1.36, which is only guessed from Poisson's ratio, 0.22. No scattering of phonons was calculated."]}, "run_times": {"this_calculation": ["The learned potential PET-OMat, finite-difference Hessian to precondition DFT's relaxation, 7 runs (8 atoms): 7 to 10 s each on 4 vCPUs (Intel Xeon), summing to 58 s.", "VASP, AM05 relaxation in a fixed cell for the elastic constants, 7 runs (8 atoms, 288 k-points): from 1.7 min (2 steps) to 4.7 min (3 steps) on 16 vCPUs, summing to 23 min.", "Together these used 6.2 vCPU-hours."]}}